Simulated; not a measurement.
{"formula": "TiNi12Zn3", "space_group": "P4/mmm", "property": "Bader charges", "method": {"name": "r²SCAN, with Bader's analysis of the density", "program": "our DFT code", "known_error": "In our tests on over 100 crystals, our DFT code's and VASP's mean charges of an element differed by 0.01 e in the median, and by about 0.3 e at most, in perchlorates, where our DFT code's match a calculation with all the electrons."}, "notes": ["Sites are numbered by element in the order of the structure's list, and are given only where an element's atoms differ by 0.05 e or more.", "A Bader charge is not an oxidation state: in a salt it's usually smaller, and in an alloy it also counts how the atoms share the space.", "Our own script averages the atoms' charges, and gives any maximum of the density on a bond between two like atoms of a non-metal or metalloid to those atoms.", "Electrons between the atoms, as in an electride, count as an atom's unless the density has a maximum there.", "The remaining notes are on the crystal's structure and ground state.", "r²SCAN can give a metal moments that are too large, or that the real one lacks, and can choose the wrong order."], "caution": "The crystal's structure or ground state is in some doubt; see the notes after the results.", "values": {"mean_charges_e": {"Ti": 1.45, "Ni": -0.2, "Zn": 0.31}, "charges_of_unlike_sites_e": {"Ni1": -0.46, "Ni2": -0.11, "Ni3": -0.1, "Ni4": -0.3, "Ni5": -0.11}, "mean_basin_volumes_Å3": {"Ti": 8.7, "Ni": 11.5, "Zn": 10.5}}, "structure": {"cell": {"a": 3.547, "c": 14.132}, "sites": [["Ti", "1a", 0, 0, 0], ["Ni", "1c", 0.5, 0.5, 0], ["Ni", "1d", 0.5, 0.5, 0.5], ["Ni", "2h", 0.5, 0.5, 0.2509], ["Ni", "4i", 0, 0.5, 0.1267], ["Ni", "4i", 0, 0.5, 0.3755], ["Zn", "1b", 0, 0, 0.5], ["Zn", "2g", 0, 0, 0.2522]], "relaxed_in": "r²SCAN", "starting_structure": "a calculated one from the Alexandria database"}, "ground_state": {"method": "r²SCAN", "program": "our DFT code", "energy_above_hull_meV_per_atom": 11, "magnetic_order": "ferromagnetic", "kind_of_order_is_decided_in_this_method": false}, "notes_on_the_results": {"notes": ["The remaining notes are on the crystal's structure and ground state.", "The magnetic order is undecided, since the lowest states are too close to rank with confidence."]}, "run_times": {"this_property": ["Our DFT code, r²SCAN single point with Bader charges (16 atoms, 1,352 k-points, spin-polarised): 62 s on 16 vCPUs (AMD EPYC)."]}}